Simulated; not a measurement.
{"formula": "Ba3SrTa2O9", "space_group": "P6_3/mmc", "property": "Seebeck coefficient against doping and temperature", "of": {"carriers": "electrons"}, "method": {"name": "Boltzmann equation at a constant relaxation time, on HSE06's bands with spin–orbit coupling, as our own script fitted them to its levels and r²SCAN's", "program": "The DFT code and BoltzTraP2 26.3.1", "known_error": "In our only tests with gaps over 1 eV in r²SCAN, on three oxides and TiCoSb, whose gaps reach 2.2 eV, it fell short of all 14 measured coefficients, typically by a third. Our checks add no k-points between the lines that a note describes, so a value can occasionally be off by several times what they show, above all where many bands cross near an edge, as in a supercell."}, "notes": ["Each mass is that of one parabolic band with as many electrons and the same conductivity or Seebeck coefficient.", "The values without an axis are for grains of all orientations side by side.", "While one sign of carrier conducts, the coefficient depends on how the relaxation time changes with energy, and not on its length. The second set of values has scattering in proportion to the density of states, which in doped crystals missed measurements by more, nearly always falling short, and sometimes had the wrong sign.", "The highest power factor is sought among the dopings of 10¹⁷ to 10²¹ per cm³ that give the coefficient the carriers' own sign, and leave the Fermi level within 0.5 eV of the gap.", "Doping only moves the Fermi level in the static crystal's bands, which is crude at 10²¹ per cm³. Phonon drag and polarons are left out, and whether the crystal can be so doped or so heated isn't calculated.", "The remaining notes are on the crystal's structure and ground state.", "A real form can lie above another if it is made at high pressure or temperature. DFT can also misrank two forms, as r²SCAN puts rutile above anatase, and hcp Co above bcc.", "In a wide-gap oxide of Ti, V, Nb, Ta, Mo or W, the gap in r²SCAN is typically 0 to 15% below the measured edge of absorption, by our tests."], "values": {"net_doping_per_cm3": [1e+18, 1e+19, 1e+20, 1e+21], "seebeck_coefficient_microvolt_per_K": {"300 K": [-571, -377, -215, -98], "600 K": [-714, -516, -323, -146], "900 K": [-764, -565, -368, -176]}, "seebeck_coefficient_with_scattering_by_density_of_states_microvolt_per_K": {"300 K": [-466, -270, null, -43], "600 K": [-598, -401, -213, -88], "900 K": [-681, -483, -290, -130]}, "seebeck_coefficient_by_axis_microvolt_per_K": {"a": {"300 K": [-573, -379, -217, -99], "600 K": [-718, -520, -327, -150], "900 K": [-769, -571, -374, -183]}, "c": {"300 K": [null, null, null, null], "600 K": [null, null, null, null], "900 K": [null, null, null, null]}}, "conductivity_over_relaxation_time_1e18_per_ohm_m_s": {"300 K": [0.019, 0.19, 1.8, 15], "600 K": [0.015, 0.15, 1.5, 13], "900 K": [0.013, 0.13, 1.2, 11]}, "conductivity_over_relaxation_time_by_axis_1e18_per_ohm_m_s": {"a": {"300 K": [0.019, 0.19, 1.8, 16], "600 K": [0.016, 0.16, 1.5, 14], "900 K": [0.013, 0.13, 1.3, 12]}, "c": {"300 K": [null, null, null, null], "600 K": [null, null, null, null], "900 K": [null, null, null, null]}}, "fermi_level_above_the_conduction_band_bottom_eV": {"300 K": [-0.1, -0.04, 0.04, 0.14], "600 K": [-0.28, -0.16, -0.03, 0.12], "900 K": [-0.48, -0.31, -0.12, 0.08]}, "conductivity_mass_in_electron_masses": {"300 K": [1.5, 1.5, 1.6, 1.8], "600 K": [1.9, 1.9, 1.9, 2.2], "900 K": [2.2, 2.2, 2.3, 2.5]}, "seebeck_mass_in_electron_masses": {"300 K": [1.8, 1.9, 2.3, 3.5], "600 K": [2.8, 2.8, 2.8, 2.9], "900 K": [2.7, 2.7, 2.7, 2.6]}, "highest_power_factor_over_relaxation_time_1e10_W_per_m_K2_s": {"300 K": 16, "600 K": 28, "900 K": 35}, "doping_at_that_power_factor_per_cm3": {"300 K": 7e+20, "600 K": 7e+20, "900 K": 1e+21}, "seebeck_coefficient_at_that_power_factor_microvolt_per_K": {"300 K": -124, "600 K": -169, "900 K": -180}, "gap_of_these_bands_eV": 5.44}, "structure": {"cell": {"a": 6.025, "c": 15.852}, "sites": [["Ba", "2b", 0, 0, 0.25], ["Ba", "4f", "1/3", "2/3", 0.1237], ["Sr", "2a", 0, 0, 0], ["Ta", "4f", "1/3", "2/3", 0.6564], ["O", "6h", 0.5178, 0.0356, 0.25], ["O", "12k", 0.1731, 0.3462, 0.6021]], "relaxed_in": "r²SCAN", "starting_structure": "a calculated one from the Materials Project"}, "ground_state": {"method": "r²SCAN", "program": "dft", "energy_above_hull_meV_per_atom": 15, "magnetic_order": "none"}, "notes_on_the_results": {"notes": ["The bands are r²SCAN's, corrected by a fit to HSE06's own levels at 25 k-points. Near the edges the fit misses a point that is left out of it by about 5 meV, on average.", "The bands have a gap of 5.44 eV, against a gap of 4.40 eV in r²SCAN with spin–orbit coupling.", "The sums count the calculated bands' states within 1.2 eV of the band edges, with BoltzTraP2's limit on the Fermi function's argument (fd._FD_XMAX) set to 60. For the second set, our script finds the mean squared velocity at each energy in bins of 0.005 meV, on up to eight randomly shifted k-meshes.", "BoltzTraP2 interpolated the bands from 70 k-points that symmetry leaves distinct, and misses further points near the edges by about 1 meV. The crystal's lattice planes lie up to 15.9 Å apart, so each k-point near a band edge was put on a line of 12 across the zone, at right angles to those planes. As a check, the sums were repeated with lines of half as many, and with a Fourier series that is smoother from one line to the next, each time with other random shifts. That changes the given tables of Seebeck coefficients and conductivities by 5% or less, with a coefficient's size taken as at least 86 μV/K and at most 500. Any that it changes by over 5%, or doesn't give, is null, as is an axis's coefficient wherever its conductivity is. So is any mass or power factor that rests on one, or itself changes by over 10%, or whose best doping isn't settled.", "The remaining notes are on the crystal's structure and ground state.", "The crystal lies 15 meV per atom above another structure of this formula, a measured one (COD 2020162) in space group P6_3/m."]}, "run_times": {"this_property": ["r²SCAN+SOC single point with band energies, 3 runs (30 atoms, 32 k-points): from 15 s (bands at 6 k-points) to 68 s (bands at 32 k-points) on 16 vCPUs, summing to 1.9 min.", "Gaussian-process model of a hybrid's correction to the bands, 3 runs: 1 s each on 4 vCPUs (AMD EPYC), summing to 3 s.", "HSE06+SOC single point with band energies, 4 runs (30 atoms, 18 k-points, light settings): from 1.8 min (bands at 1 k-point) to 4.7 min (bands at 6 k-points) on 16 vCPUs (AMD EPYC), summing to 15 min.", "r²SCAN+SOC single point with band energies (30 atoms, 32 k-points, bands at 54 k-points): 74 s on 16 vCPUs (Intel Xeon).", "BoltzTraP2, band interpolation and Boltzmann transport, 3 runs (30 atoms, 36 bands): from 31 s (40 irreducible k-points) to 38 s (70 irreducible k-points) on 4 vCPUs (AMD EPYC), summing to 1.8 min.", "Together these used 5.1 vCPU-hours."]}}